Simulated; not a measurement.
{"formula": "NaPtPuO6", "space_group": "P-31c", "property": "effective masses", "method": {"name": "r²SCAN without spin–orbit coupling or phonons, as the bare bands' conductivity masses, averaged over each edge's carriers at 300 K", "program": "The DFT code and BoltzTraP2 26.3.1"}, "notes": ["A carrier's mass is the harmonic mean over directions.", "The distance to the next band is the least at one k-point, among the states within 0.1 eV of the edge.", "A density-of-states mass is that of one band with both spins which would hold as many carriers.", "The moments are held in their order, which a real crystal may have lost at 300 K. Another order, even of nearly the same energy, can halve or double a heavy mass.", "In reality an actinide's 5f bands are much changed by spin–orbit coupling and by correlation, which are left out, so the figures for any edge that is made of them are only a rough guide.", "The remaining notes are on the crystal's structure and ground state.", "A partly filled 5f shell has several states in r²SCAN, and a calculation can end in one that is up to 0.1 eV per atom above the lowest, with another gap and another ranking of the magnetic orders.", "r²SCAN puts the filled 5f levels of plutonium too high and the empty ones too low, so the real gap may be much wider than r²SCAN's, as it was by 1.5 to 2 eV in our tests of three dioxides.", "With spin–orbit coupling a gap in r²SCAN is usually too narrow, so it needn't be nearer the real one than the gap without.", "r²SCAN can choose the wrong magnetic order, or give one to a crystal that really has none."], "caution": "Some of these results are doubtful; see the notes after them.", "values": {"electron_mass_mₑ": 5.6, "electron_masses_by_direction_mₑ": {"in the ab plane": 4.0, "along c": 29}, "electron_density_of_states_mass_mₑ": 8.4, "effective_density_of_conduction_states_at_300_K_per_cm3": 6.2e+20, "conduction_bottom_at": "M", "distance_to_the_next_conduction_band_of_its_spin_eV": 0.0, "distance_to_the_conduction_bottom_of_the_other_spin_eV": 0.23, "hole_mass_mₑ": 3.8, "hole_masses_by_direction_mₑ": {"in the ab plane": 2.6, "along c": 49}, "hole_density_of_states_mass_mₑ": 6.6, "effective_density_of_valence_states_at_300_K_per_cm3": 4.3e+20, "valence_top_at": "Γ", "distance_to_the_next_valence_band_of_its_spin_eV": 0.0, "distance_to_the_valence_top_of_the_other_spin_eV": 0.03}, "structure": {"cell": {"a": 5.227, "c": 10.336}, "sites": [["Na", "2b", 0, 0, 0], ["Pt", "2c", "1/3", "2/3", 0.25], ["Pu", "2d", "2/3", "1/3", 0.25], ["O", "12i", 0.0017, 0.3543, 0.1443]], "relaxed_in": "r²SCAN", "starting_structure": "a calculated one from the Alexandria database"}, "ground_state": {"method": "r²SCAN", "program": "dft", "energy_above_hull_meV_per_atom": 110, "magnetic_order": "ferromagnetic", "kind_of_order_is_decided_in_this_method": false}, "notes_on_the_results": {"notes": ["Two bands of one spin meet at the valence top, to within 5 meV.", "The gap of these bands, 1.01 eV, is well under HSE06's, 2.07, so their edges may be other states than the real ones, or have other shapes.", "The remaining notes are on the crystal's structure and ground state.", "The ground state's moments on plutonium are the spins alone, without the orbital moments that spin–orbit coupling brings. The real moments on plutonium, and their order, may be quite different, or they may vanish.", "The magnetic order is undecided, since the lowest states are too close to rank with confidence."], "on_the_method": {"known_error": "We have no test on magnets or on bands as narrow as its electrons' and holes', whose masses depend strongly on the functional, and whose real carriers often hop as small polarons."}}, "run_times": {"this_property": ["r²SCAN single point with band energies, 5 runs (18 atoms, 196 k-points, spin-polarised): from 13 s (bands at 35 k-points) to 86 s (bands at 320 k-points) on 16 vCPUs, summing to 3.0 min.", "BoltzTraP2, band interpolation and Boltzmann transport (18 atoms, 20 bands, 288 irreducible k-points): 11 s on 4 vCPUs (AMD EPYC).", "Together these used 48 vCPU-minutes."]}}